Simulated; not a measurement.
{"formula": "SrTa2O6", "space_group": "Pnma", "property": "Seebeck coefficient against doping and temperature", "of": {"carriers": "holes"}, "method": {"name": "Boltzmann equation at a constant relaxation time, on HSE06's bands with spin–orbit coupling, as our own script fitted them to its levels and r²SCAN's", "program": "The DFT code and BoltzTraP2 26.3.1", "known_error": "In our only tests with gaps over 1 eV in r²SCAN, on three oxides and TiCoSb, whose gaps reach 2.2 eV, it fell short of all 14 measured coefficients, typically by a third. Our checks add no k-points between the lines that a note describes, so a value can occasionally be off by several times what they show, above all where many bands cross near an edge, as in a supercell."}, "notes": ["Each mass is that of one parabolic band with as many holes and the same conductivity or Seebeck coefficient.", "The values without an axis are for grains of all orientations side by side.", "While one sign of carrier conducts, the coefficient depends on how the relaxation time changes with energy, and not on its length. The second set of values has scattering in proportion to the density of states, which in doped crystals missed measurements by more, nearly always falling short, and sometimes had the wrong sign.", "Doping only moves the Fermi level in the static crystal's bands, which is crude at 10²¹ per cm³. Phonon drag and polarons are left out, and whether the crystal can be so doped or so heated isn't calculated.", "The remaining notes are on the crystal's structure and ground state.", "In a wide-gap oxide of Ti, V, Nb, Ta, Mo or W, the gap in r²SCAN is typically 0 to 15% below the measured edge of absorption, by our tests."], "caution": "Some of these results are doubtful; see the notes after them.", "structure": {"cell": {"a": 11.044, "b": 7.638, "c": 5.625}, "sites": [["Sr", "4c", 0.0394, 0.25, 0.0378], ["Ta", "8d", 0.1426, 0.5043, 0.5354], ["O", "4c", 0.1461, 0.25, 0.4695], ["O", "4c", 0.3702, 0.25, 0.1384], ["O", "8d", 0.0242, 0.5337, 0.2819], ["O", "8d", 0.2134, 0.0489, 0.859]], "relaxed_in": "r²SCAN", "starting_structure": "a measured one from the Crystallography Open Database"}, "values": {"net_doping_per_cm3": [1e+18, 1e+19, 1e+20, 1e+21], "seebeck_coefficient_microvolt_per_K": {"300 K": [766, 568, 371, 181], "600 K": [825, 626, 428, 230], "900 K": [863, 665, 467, 269]}, "seebeck_coefficient_with_scattering_by_density_of_states_microvolt_per_K": {"300 K": [702, 504, 308, 137], "600 K": [794, 595, 397, 204], "900 K": [840, 641, 443, 247]}, "seebeck_coefficient_by_axis_microvolt_per_K": {"a": {"300 K": [732, 534, 337, 149], "600 K": [822, 624, 426, 234], "900 K": [870, 672, 474, 278]}, "b": {"300 K": [796, 597, 400, 203], "600 K": [831, 632, 434, 232], "900 K": [865, 667, 468, 270]}, "c": {"300 K": [742, 544, 346, 158], "600 K": [806, 608, 410, 212], "900 K": [843, 645, 447, 249]}}, "conductivity_over_relaxation_time_1e18_per_ohm_m_s": {"300 K": [0.0039, 0.039, 0.39, 3.6], "600 K": [0.0028, 0.028, 0.28, 2.6], "900 K": [0.0022, 0.022, 0.22, 2.1]}, "conductivity_over_relaxation_time_by_axis_1e18_per_ohm_m_s": {"a": {"300 K": [0.0036, 0.036, 0.35, 2.9], "600 K": [0.0022, 0.022, 0.22, 2.0], "900 K": [0.0017, 0.017, 0.17, 1.7]}, "b": {"300 K": [0.0059, 0.059, 0.6, 6.2], "600 K": [0.0049, 0.049, 0.49, 4.7], "900 K": [0.0039, 0.039, 0.38, 3.7]}, "c": {"300 K": [0.0021, 0.021, 0.21, 1.8], "600 K": [0.0013, 0.013, 0.13, 1.2], "900 K": [0.00093, 0.0092, 0.092, 0.86]}}, "fermi_level_below_the_valence_band_top_eV": {"300 K": [-0.16, -0.11, -0.04, 0.02], "600 K": [-0.39, -0.27, -0.15, -0.03], "900 K": [-0.64, -0.46, -0.28, -0.09]}, "conductivity_mass_in_electron_masses": {"300 K": [7.2, 7.2, 7.3, 7.8], "600 K": [10, 10, 10, 11], "900 K": [13, 13, 13, 14]}, "seebeck_mass_in_electron_masses": {"300 K": [8.3, 8.3, 8.3, 8.1], "600 K": [6.5, 6.5, 6.5, 6.2], "900 K": [5.8, 5.8, 5.8, 5.7]}, "highest_power_factor_over_relaxation_time_1e10_W_per_m_K2_s": {"300 K": 12, "600 K": 14, "900 K": 15}, "doping_at_that_power_factor_per_cm3": {"300 K": 1e+21, "600 K": 1e+21, "900 K": 1e+21}, "seebeck_coefficient_at_that_power_factor_microvolt_per_K": {"300 K": 181, "600 K": 230, "900 K": 269}, "gap_of_these_bands_eV": 4.84}, "ground_state": {"method": "r²SCAN", "program": "dft", "energy_above_hull_meV_per_atom": 0, "magnetic_order": "none"}, "notes_on_the_results": {"notes": ["The holes are so heavy that they may hop rather than move in bands, which the calculation assumes.", "The bands are r²SCAN's, corrected by a fit to HSE06's own levels at 36 k-points. Near the edges the fit misses a point that is left out of it by about 3 meV, on average.", "The bands have a gap of 4.84 eV, against a gap of 3.80 eV in r²SCAN with spin–orbit coupling.", "Within 0.3 eV of their top, the valence bands have maxima at Γ (one valley), at a point near k = (0, 0.19, 0.29) (2 valleys, 0.06 eV lower), at a point near k = (0.5, 0.27, 0.47) (2 valleys, 0.14 eV lower), at a point near k = (0.5, 0.19, 0.5) (2 valleys, 0.15 eV lower) and further off at other points. Here k is in the reciprocal axes of the conventional cell. Valleys with a barrier of under 15 meV between them count as one. Where two bands cross, the interpolation can make the crossing look like a valley.", "The sums count the calculated bands' states within 1.2 eV of the band edges, with BoltzTraP2's limit on the Fermi function's argument (fd._FD_XMAX) set to 60. For the second set, our script finds the mean squared velocity at each energy in bins of 0.005 meV, on up to eight randomly shifted k-meshes.", "BoltzTraP2 interpolated the bands from 294 k-points that symmetry leaves distinct, and misses further points near the edges by about 1 meV. The crystal's lattice planes lie up to 11.0 Å apart, so each k-point near a band edge was put on a line of 12 across the zone, at right angles to those planes. As a check, the sums were repeated with lines of half as many, and with a Fourier series that is smoother from one line to the next, each time with other random shifts. That changes the given tables of Seebeck coefficients and conductivities by 4% or less, with a coefficient's size taken as at least 86 μV/K and at most 500.", "The highest power factor is sought among the dopings of 10¹⁷ to 10²¹ per cm³ that give the coefficient the carriers' own sign, and leave the Fermi level within 0.5 eV of the gap. At 300, 600 and 900 K it is still rising at one of those limits."]}, "run_times": {"this_property": ["r²SCAN+SOC single point with band energies, 10 runs (36 atoms, 24 k-points): from 26 s (bands at 6 k-points) to 4.4 min (bands at 45 k-points) on 16 vCPUs, summing to 13 min.", "Gaussian-process model of a hybrid's correction to the bands, 3 runs: 1 to 2 s each on 4 vCPUs (Intel Xeon), summing to 4 s.", "HSE06+SOC single point with band energies, 5 runs (36 atoms, 12 k-points, bands at 6 k-points, light settings): 2.4 to 3.3 min each on 32 vCPUs (AMD EPYC), summing to 15 min.", "BoltzTraP2, band interpolation and Boltzmann transport, 3 runs (36 atoms, 32 bands): from 25 s (198 irreducible k-points) to 26 s (294 irreducible k-points) on 4 vCPUs (Intel Xeon), summing to 76 s.", "BoltzTraP2, band interpolation and search for valleys (36 atoms, 32 bands, 122 irreducible k-points): 2 s on 4 vCPUs (Intel Xeon).", "Together these used 11 vCPU-hours."]}}